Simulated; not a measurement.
{"formula": "HgNp2Br6", "space_group": "P-31m", "property": "magnetic ground state among collinear orders", "method": {"name": "r²SCAN+rVV10", "program": "dft", "known_error": "On compounds of Ce, Yb and the actinides in our tests, it told rightly whether a magnet has a net moment or is an antiferromagnet in 29 of 41, and gave moments to 30 of 43 that have no magnetic order."}, "notes": ["The moments are spins alone, and a site's is that within a sphere whose radius is about 0.4 of its atom's shortest bond.", "The values with spin–orbit coupling rest on a further run, with no atom moved and the spins started along c. All the others leave it out. A small change in an actinide's spin doesn't show that the coupling matters little.", "A partly filled 5f shell has several states in r²SCAN, and a calculation can end in one that is up to 0.1 eV per atom above the lowest, with another gap and another ranking of the magnetic orders.", "The moments on neptunium are the spins alone, without the orbital moment, which opposes the spin and is usually as large or larger. The real moments on neptunium, and their order, may be quite different, or they may vanish.", "r²SCAN puts the filled 5f levels of neptunium too high and the empty ones too low, so the real gap may be much wider than r²SCAN's, as it was by 1.5 to 2 eV in our tests of three dioxides.", "With spin–orbit coupling a gap in r²SCAN+rVV10 is usually too narrow, so it needn't be nearer the real one than the gap without."], "caution": "Some of these results are doubtful; see the notes after them.", "structure": {"cell": {"a": 7.674, "c": 7.034}, "sites": [["Hg", "1a", 0, 0, 0], ["Np", "2d", "1/3", "2/3", 0.5], ["Br", "6k", 0.3943, 0, 0.2602]], "relaxed_in": "r²SCAN+rVV10", "starting_structure": "a calculated one from the Alexandria database"}, "values": {"magnetic_order": "antiferromagnetic", "kind_of_order_is_decided_in_this_method": true, "net_moment_μB_per_formula_unit": 0.0, "site_moments_μB": {"Np": [3.74, -3.74]}, "with_spin_orbit": {"sizes_of_spin_moments_μB": {"Np": 3.6}}, "without_it_on_the_same_k_points": {"sizes_of_spin_moments_μB": {"Np": 3.74}}, "list_of_orders": [{"order": "spins opposed in all of the Np–Np pairs at 4.43 Å and all at 7.03 Å", "energy_meV_per_magnetic_atom": -4.2}, {"order": "the ground state's order (spins opposed in all of the Np–Np pairs at 4.43 Å and none at 7.03 Å)", "energy_meV_per_magnetic_atom": -4.2}, {"order": "spins opposed in 2/3 of the Np–Np pairs at 4.43 Å and none at 7.03 Å", "energy_meV_per_magnetic_atom": -3.1}, {"order": "spins opposed in 2/3 of the Np–Np pairs at 4.43 Å and all at 7.03 Å", "energy_meV_per_magnetic_atom": -3.1}, {"order": "parallel spins", "energy_meV_per_magnetic_atom": 0}]}, "ground_state": {"method": "r²SCAN+rVV10", "program": "dft", "energy_above_hull_meV_per_atom": 172}, "notes_on_the_results": {"notes": ["By their coarse meshes of k-points, the list's energies can be several meV off.", "The crystal's relaxation moved far from the starting structure.", "The crystal's strongest bonds, judged by their lengths, formed layers before its relaxation, and now form a three-dimensional network.", "Spins are opposed in all of the Np–Np pairs at 4.43 Å. The spins form alternating (100) layers, 2.2 to 4.4 Å apart.", "This is the lowest state found from 13 collinear starts. The list's distances and energies, per Np, are from rougher runs with fewer k-points, on the structure relaxed from parallel spins. With the two compared states relaxed and with the full k-points, this state lies 4.3 meV per Np below parallel spins. The list leaves out further states, from −1.9 up."]}}